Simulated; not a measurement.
{"formula": "Nb10Ge6B", "space_group": "P-31m", "property": "relaxed structure and formation energy", "method": {"name": "r²SCAN", "program": "dft", "known_error": "On alloys and other crystals with few anions or none in our tests, it missed measured formation enthalpies by 0.05 eV per atom and volumes by 1.5% on average. Its competing phases and elements may have used any of our builds. Put on one zero, their energies agreed within 0.13 meV per atom in nine of ten, but about one magnetic run in fifty ended in another state."}, "notes": ["A learned potential took the relaxation's first steps, and DFT finished it. No distortion of lower symmetry was looked for, except any that an order of spins or orbitals brings, so the crystal may be unstable against one.", "The hull is built from a list of measured and predicted phases of these elements, in the same method. Most of those were relaxed by a learned potential and then loosely by DFT, which in a few left the potential's cell as it was.", "In our tests the cohesive energies of 22 transition metals missed by 0.4 eV per atom on average, and a compound carries its elements' errors in proportion.", "The states at the Fermi level are averaged over about 0.1 eV.", "A label such as Nb1 counts that element's sites, in the structure's order.", "The formation energy is relative to bcc Nb, diamond Ge and α-rhombohedral B.", "Our list of phases has no other structure of this formula, so none was compared."], "values": {"formation_energy_eV_per_atom": -0.617, "energy_above_hull_meV_per_atom": 0, "cohesive_energy_eV_per_atom": 6.13, "band_gap_eV": 0.0, "states_at_fermi_level_per_eV_per_atom": 0.4, "unenhanced_sommerfeld_coefficient_mJ_per_K2_per_mol_of_atoms": 0.95, "density_g_per_cm3": 8.37, "volume_Å3_per_atom": 16.06, "magnetic_order": "none", "dimensions_of_bonding": 3, "is_polar": false, "nearest_neighbours_Å": {"Nb–B": 2.29, "Nb–Ge": 2.66, "Nb–Nb": 2.66}, "neighbours": {"Nb1": "8 Nb (2 at 2.66 and 6 at 3.26 Å) and 6 Ge at 2.72 Å", "Nb2": "8 Nb (2 at 2.66 and 6 at 3.26 Å) and 6 Ge at 2.70 Å", "Nb3": "1 B at 2.29 Å, 5 Ge at 2.66 to 2.92 Å and 10 Nb (4 at 3.24 and 6 at 3.26 Å)", "Ge": "9 Nb at 2.66 to 2.92 Å and 2 Ge at 3.07 and 3.14 Å", "B": "6 Nb at 2.29 Å [BNb₆ octahedron]"}, "lowest_mixture_of_other_formulas": [{"formula": "Nb5Ge3B", "space_group": "P6_3/mcm", "share_of_atoms": 0.529, "formation_energy_eV_per_atom": -0.632, "structure_is_from": "the Materials Project"}, {"formula": "Nb5Ge3", "space_group": "I4/mcm", "share_of_atoms": 0.471, "formation_energy_eV_per_atom": -0.555, "structure_is_from": "Alexandria"}], "energy_above_that_mixture_meV_per_atom": -21}, "structure": {"cell": {"a": 7.696, "c": 5.324}, "sites": [["Nb", "2c", "1/3", "2/3", 0], ["Nb", "2d", "1/3", "2/3", 0.5], ["Nb", "6k", 0.2429, 0, 0.2488], ["Ge", "6k", 0.3959, 0, 0.7461], ["B", "1a", 0, 0, 0]], "relaxed_in": "r²SCAN", "before_relaxation": {"source": "a guess, made by putting other elements into another crystal's structure, and relaxing or resizing it with learned potentials", "space_group": "P-31m", "cell": {"a": 7.689, "c": 5.35}, "sites": [["Nb", "2c", "1/3", "2/3", 0], ["Nb", "2d", "1/3", "2/3", 0.5], ["Nb", "6k", 0.2439, 0, 0.2524], ["Ge", "6k", 0.396, 0, 0.7478], ["B", "1a", 0, 0, 0]]}}, "notes_on_the_results": {"notes": ["The relaxed crystal is itself among the listed phases, one built by analogy with a form of Nb₁₀Ge₆C.", "No lower state came from starting with parallel spins."]}, "run_times": {"relaxation_and_ground_state": ["The learned potential PET-MAD, first guess at the structure, which DFT may not use (17 atoms): 10 s on 4 vCPUs (AMD EPYC).", "r²SCAN single point, 2 runs (17 atoms): 15 s (175 k-points, light settings) and 17 s (45 k-points, spin-polarised) on 4 vCPUs (AMD EPYC).", "r²SCAN single point, 3 runs (17 atoms): from 8 s (175 k-points, spin-polarised, light settings) to 13 s (490 k-points) on 16 vCPUs (AMD EPYC), summing to 32 s.", "r²SCAN relaxation (17 atoms, 175 k-points, 5 steps): 10 s on 16 vCPUs (AMD EPYC).", "r²SCAN single point with band energies (17 atoms, 200 k-points, bands at 120 k-points): 17 s on 16 vCPUs (AMD EPYC).", "Together these used 19 vCPU-minutes."]}}